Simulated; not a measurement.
{"formula": "AgAlTe2", "space_group": "I-42d", "property": "relaxed structure and ground state", "method": {"name": "r²SCAN-L", "program": "VASP 6.6.1", "in_general": "The crystal is relaxed with density functional theory in VASP, a plane-wave PAW code, using r²SCAN-L, a meta-GGA functional that takes the density's Laplacian in place of the orbitals' kinetic energy, with spin. DFT starts from a learned potential's guess (PET-MAD or PET-OMat) where that lies near the starting structure, and from the starting structure too where the guess goes far. A few collinear magnetic orders are tried wherever a moment survives, and the relaxation keeps the starting symmetry unless such an order lowers it. All this is at 0 K, for perfectly ordered crystals, without zero-point energy, spin–orbit coupling, a Hubbard U or long-range dispersion forces. VASP gives the energies, forces and stresses, and our own optimiser moves the atoms and the cell, with the stress corrected for the finite cutoff. With moments it converges badly in VASP at these settings. In our tests on 16 small magnets a tenth of its runs failed, and only four crystals had a result after four or more hours on 16 CPUs. Four elements that it doesn't take here converged in it to energies that seem too low by over 0.1 eV per atom, and a compound could do the same.", "caveats": ["Spin–orbit coupling, which is left out, may narrow this gap. In our tests on 257 tellurides, pooled over methods from PBE and r²SCAN to hybrids and G₀W₀, it took 0.2 eV off the gap in the median, and up to 0.6.", "In our tests this functional took one or more elements, which it isn't run on, to energies that seem too low by over 0.1 eV per atom. A compound could do the same."]}, "structure": {"cell": {"a": 6.409, "c": 12.031}, "sites": [["Ag", "4a", 0, 0, 0], ["Al", "4b", 0, 0, 0.5], ["Te", "8d", 0.275, 0.25, 0.125]], "relaxed_in": "r²SCAN-L", "starting_structure": "a measured one from the Crystallography Open Database", "before_relaxation": {"space_group": "I-42d", "cell": {"a": 6.296, "c": 11.83}, "sites": [["Ag", "4a", 0, 0, 0], ["Al", "4b", 0, 0, 0.5], ["Te", "8d", 0.26, 0.25, 0.125]]}}, "values": {"volume_Å3_per_atom": 30.88, "density_g_per_cm3": 5.24, "formation_energy_eV_per_atom": -0.418, "band_gap_eV": 1.54, "least_direct_gap_eV": 1.54, "magnetic_order": "none"}, "measured": ["Measured at an unlisted temperature: a = 6.296 Å and c = 11.830 Å (Hahn et al., Zeitschrift für anorganische und allgemeine Chemie, 1953; COD 1509169). The relaxed volume is 5.4% larger. In the measured cell, the relaxed fractional coordinates put every atom within 0.10 Å of its measured place."], "notes_on_the_results": {"notes": ["Relaxed AgAlTe₂: space group I-42d, 8 atoms in the primitive cell, 30.88 Å³ per atom, 5.24 g/cm³", "Neighbours: Ag has 4 Te at 2.82 Å [AgTe₄ tetrahedron, angles 107 to 115°]. Al has 4 Te at 2.63 Å [AlTe₄ tetrahedron]. Te has 2 Al at 2.63 Å and 2 Ag at 2.82 Å.", "Formation energy: −0.418 eV per atom, from fcc Ag (space group Fm-3m), fcc Al (space group Fm-3m) and trigonal Te (space group P3_121).", "Magnetism: no moments survive from a start with parallel spins.", "Band gap (r²SCAN-L): 1.54 eV, direct, at Γ. Spin–orbit coupling, which is left out, may narrow this gap. In our tests on 257 tellurides, pooled over methods from PBE and r²SCAN to hybrids and G₀W₀, it took 0.2 eV off the gap in the median, and up to 0.6."]}, "run_times": {"this_calculation": ["VASP, r²SCAN-L single point, 2 runs (8 atoms): 2.3 min (3×3×3 k-mesh, spin-polarised, light settings) and 14 min (75 k-points) on 4 vCPUs (AMD EPYC).", "The learned potential PET-OMat, finite-difference Hessian to precondition DFT's relaxation (8 atoms): 12 s on 4 vCPUs (AMD EPYC).", "VASP, r²SCAN-L relaxation (8 atoms, 3×3×3 k-mesh, 3 steps): 8.2 min on 16 vCPUs (AMD EPYC).", "VASP, r²SCAN-L single point with band energies (8 atoms, 36 k-points, bands at 42 k-points): 3.1 min on 16 vCPUs (Intel Xeon).", "Together these used 4.1 vCPU-hours."]}}